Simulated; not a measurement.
{"formula": "C3H5NO2SZn", "space_group": "P2_12_12_1", "property": "Raman spectrum", "method": {"name": "harmonic modes at Γ, from force constants by displacements in r²SCAN+rVV10, and Born charges and Raman tensors by perturbation theory in r²SCAN, with Placzek's formula for a powder's areas at 532 nm and 300 K, off resonance", "program": "The DFT code, with our own scripts for the modes, their symmetries and their areas", "known_error": "In our tests on 40 insulators, half of 110 measured Raman lines were met within 1.4%, and nine in ten within 7%; the line of largest area was the one that is measured strongest in 8 of 10 crystals (whose spectra we took from memory), and no efficiency was set against a measured one."}, "notes": ["Strongest means of largest area. Widths aren't calculated, and a narrow line may stand taller.", "Only a few kinds of bond are examined in naming a mode's motion, so it may also stretch others.", "Polar modes are given at their transverse frequencies, with only the Raman area that is scattered within about 15 cm⁻¹ of those. Their longitudinal and oblique waves scatter at other frequencies, and are left out of the lines, the total and the shares.", "Stability away from Γ wasn't calculated.", "The remaining notes are on the crystal's structure and ground state.", "The gap in r²SCAN+rVV10 is typically 20 to 30% too narrow, by our tests."], "caution": "Some of these results are doubtful; see the notes after them.", "values": {"lines_allowed_by_symmetry": 153, "strongest_line_cm-1": 3065, "strongest_line_percent_of_area": 12, "strongest_line_efficiency_1e-9_per_cm_per_sr": 100, "total_efficiency_1e-9_per_cm_per_sr": 870, "lines": [{"frequency_cm-1": 45, "symmetry": "A", "area_percent_of_strongest": null, "kinetic_energy_and_motion": "Zn 70%"}, {"frequency_cm-1": 51, "symmetry": "B2", "area_percent_of_strongest": 7, "kinetic_energy_and_motion": "Zn 40%, O 29%"}, {"frequency_cm-1": 58, "symmetry": "A", "area_percent_of_strongest": 26, "kinetic_energy_and_motion": "C 27%, O 27%"}, {"frequency_cm-1": 59, "symmetry": "B1", "area_percent_of_strongest": "<1", "kinetic_energy_and_motion": "N 25%, C 24%, H 18%"}, {"frequency_cm-1": 62, "symmetry": "B3", "area_percent_of_strongest": 20, "kinetic_energy_and_motion": "Zn 38%, O 24%"}, {"frequency_cm-1": 73, "symmetry": "B1", "area_percent_of_strongest": 3, "kinetic_energy_and_motion": "Zn 48%, O 33%"}, {"frequency_cm-1": 77, "symmetry": "B3", "area_percent_of_strongest": 9, "kinetic_energy_and_motion": "O 56%, C 16%; turns C₃H₅O₂N groups"}, {"frequency_cm-1": 77, "symmetry": "A", "area_percent_of_strongest": 13, "kinetic_energy_and_motion": "Zn 43%, O 26%"}, {"frequency_cm-1": 82, "symmetry": "B2", "area_percent_of_strongest": 5, "kinetic_energy_and_motion": "O 47%, Zn 17%; turns C₃H₅O₂N groups"}, {"frequency_cm-1": 87, "symmetry": "B3", "area_percent_of_strongest": 2, "kinetic_energy_and_motion": "Zn 54%, O 21%"}, {"frequency_cm-1": 93, "symmetry": "B1", "area_percent_of_strongest": 11, "kinetic_energy_and_motion": "O 34%, Zn 32%, C 17%"}, {"frequency_cm-1": 96, "symmetry": "B2", "area_percent_of_strongest": 20, "kinetic_energy_and_motion": "Zn 27%, C 22%, O 20%"}, {"frequency_cm-1": 100, "symmetry": "A", "area_percent_of_strongest": 22, "kinetic_energy_and_motion": "O 60%, N 15%; turns C₃H₅O₂N groups"}, {"frequency_cm-1": 107, "symmetry": "B1", "area_percent_of_strongest": "<1", "kinetic_energy_and_motion": "Zn 51%, O 21%"}, {"frequency_cm-1": 109, "symmetry": "B2", "area_percent_of_strongest": "<1", "kinetic_energy_and_motion": "Zn 34%, S 26%, O 23%"}, {"frequency_cm-1": 112, "symmetry": "B3", "area_percent_of_strongest": 3, "kinetic_energy_and_motion": "O 47%, S 15%"}, {"frequency_cm-1": 121, "symmetry": "B1", "area_percent_of_strongest": "<1", "kinetic_energy_and_motion": "O 76%"}, {"frequency_cm-1": 122, "symmetry": "A", "area_percent_of_strongest": 20, "kinetic_energy_and_motion": "Zn 37%, O 30%, C 16%"}, {"frequency_cm-1": 125, "symmetry": "B3", "area_percent_of_strongest": "<1", "kinetic_energy_and_motion": "O 45%, Zn 28%"}, {"frequency_cm-1": 136, "symmetry": "B2", "area_percent_of_strongest": 1, "kinetic_energy_and_motion": "O 57%, Zn 19%"}, {"frequency_cm-1": 138, "symmetry": "A", "area_percent_of_strongest": 21, "kinetic_energy_and_motion": "O 55%, C 17%"}, {"frequency_cm-1": 164, "symmetry": "B3", "area_percent_of_strongest": "<1", "kinetic_energy_and_motion": "O 40%, Zn 36%, C 16%"}, {"frequency_cm-1": 166, "symmetry": "B2", "area_percent_of_strongest": 2, "kinetic_energy_and_motion": "O 60%, C 27%"}, {"frequency_cm-1": 168, "symmetry": "B1", "area_percent_of_strongest": "<1", "kinetic_energy_and_motion": "O 57%"}, {"frequency_cm-1": 170, "symmetry": "A", "area_percent_of_strongest": 2, "kinetic_energy_and_motion": "O 51%, C 19%"}, {"frequency_cm-1": 184, "symmetry": "A", "area_percent_of_strongest": 17, "kinetic_energy_and_motion": "Zn 36%, C 23%, O 17%"}, {"frequency_cm-1": 199, "symmetry": "B1", "area_percent_of_strongest": "<1", "kinetic_energy_and_motion": "S 35%, C 23%, Zn 15%"}, {"frequency_cm-1": 208, "symmetry": "B3", "area_percent_of_strongest": "<1", "kinetic_energy_and_motion": "S 36%, Zn 35%, C 16%"}, {"frequency_cm-1": 210, "symmetry": "B2", "area_percent_of_strongest": "<1", "kinetic_energy_and_motion": "Zn 45%, C 21%"}, {"frequency_cm-1": 224, "symmetry": "A", "area_percent_of_strongest": 23, "kinetic_energy_and_motion": "S 42%, Zn 24%, C 18%"}, {"frequency_cm-1": 231, "symmetry": "B2", "area_percent_of_strongest": "<1", "kinetic_energy_and_motion": "S 32%, C 27%"}, {"frequency_cm-1": 242, "symmetry": "B1", "area_percent_of_strongest": "<1", "kinetic_energy_and_motion": "C 31%, Zn 22%, H 17%"}, {"frequency_cm-1": 252, "symmetry": "B3", "area_percent_of_strongest": 5, "kinetic_energy_and_motion": "S 47%, C 19%, Zn 16%"}, {"frequency_cm-1": 253, "symmetry": "B3", "area_percent_of_strongest": 6, "kinetic_energy_and_motion": "S 30%, C 27%, H 16%"}, {"frequency_cm-1": 258, "symmetry": "A", "area_percent_of_strongest": 24, "kinetic_energy_and_motion": "S 45%, H 17%, C 15%"}, {"frequency_cm-1": 268, "symmetry": "B1", "area_percent_of_strongest": 1, "kinetic_energy_and_motion": "S 56%"}, {"frequency_cm-1": 270, "symmetry": "B2", "area_percent_of_strongest": "<1", "kinetic_energy_and_motion": "S 57%, Zn 18%"}, {"frequency_cm-1": 278, "symmetry": "A", "area_percent_of_strongest": 48, "kinetic_energy_and_motion": "S 70%"}, {"frequency_cm-1": 291, "symmetry": "B1", "area_percent_of_strongest": "<1", "kinetic_energy_and_motion": "S 61%, Zn 33%"}, {"frequency_cm-1": 292, "symmetry": "B3", "area_percent_of_strongest": "<1", "kinetic_energy_and_motion": "S 64%, Zn 16%"}, {"frequency_cm-1": 297, "symmetry": "B2", "area_percent_of_strongest": "<1", "kinetic_energy_and_motion": "S 58%, Zn 30%"}, {"frequency_cm-1": 318, "symmetry": "B3", "area_percent_of_strongest": 2, "kinetic_energy_and_motion": "H 38%, O 34%; bends C₃H₅O₂N groups"}, {"frequency_cm-1": 319, "symmetry": "B2", "area_percent_of_strongest": 2, "kinetic_energy_and_motion": "H 37%, O 32%; bends C₃H₅O₂N groups"}, {"frequency_cm-1": 321, "symmetry": "A", "area_percent_of_strongest": 4, "kinetic_energy_and_motion": "H 43%, O 24%, C 21%; bends C₃H₅O₂N groups"}, {"frequency_cm-1": 326, "symmetry": "B1", "area_percent_of_strongest": "<1", "kinetic_energy_and_motion": "H 43%, O 25%, C 18%; bends C₃H₅O₂N groups"}, {"frequency_cm-1": 341, "symmetry": "B2", "area_percent_of_strongest": "<1", "kinetic_energy_and_motion": "H 29%, C 28%, O 24%; bends C₃H₅O₂N groups"}, {"frequency_cm-1": 345, "symmetry": "B3", "area_percent_of_strongest": 5, "kinetic_energy_and_motion": "C 26%, H 26%, O 25%; bends C₃H₅O₂N groups"}, {"frequency_cm-1": 365, "symmetry": "A", "area_percent_of_strongest": 2, "kinetic_energy_and_motion": "O 26%, C 20%, H 18%; bends C₃H₅O₂N groups"}, {"frequency_cm-1": 365, "symmetry": "B1", "area_percent_of_strongest": "<1", "kinetic_energy_and_motion": "O 31%, C 21%, H 18%; bends C₃H₅O₂N groups"}, {"frequency_cm-1": 407, "symmetry": "A", "area_percent_of_strongest": 20, "kinetic_energy_and_motion": "N 49%, S 20%"}, {"frequency_cm-1": 410, "symmetry": "B1", "area_percent_of_strongest": "<1", "kinetic_energy_and_motion": "N 51%, S 19%"}, {"frequency_cm-1": 412, "symmetry": "B3", "area_percent_of_strongest": 1, "kinetic_energy_and_motion": "N 42%, S 17%, C 17%"}, {"frequency_cm-1": 422, "symmetry": "B2", "area_percent_of_strongest": "<1", "kinetic_energy_and_motion": "N 46%, S 18%"}, {"frequency_cm-1": 494, "symmetry": "B1", "area_percent_of_strongest": 3, "kinetic_energy_and_motion": "O 33%, C 31%, H 22%; bends C₃H₅O₂N groups"}, {"frequency_cm-1": 505, "symmetry": "A", "area_percent_of_strongest": 5, "kinetic_energy_and_motion": "O 36%, C 30%, H 20%; bends C₃H₅O₂N groups"}, {"frequency_cm-1": 507, "symmetry": "B2", "area_percent_of_strongest": "<1", "kinetic_energy_and_motion": "O 36%, C 23%, H 22%; bends C₃H₅O₂N groups"}, {"frequency_cm-1": 507, "symmetry": "B3", "area_percent_of_strongest": 1, "kinetic_energy_and_motion": "O 33%, C 27%, H 22%; bends C₃H₅O₂N groups"}, {"frequency_cm-1": 577, "symmetry": "B3", "area_percent_of_strongest": "<1", "kinetic_energy_and_motion": "C 29%, H 28%, N 23%; bends C₃H₅O₂N groups"}, {"frequency_cm-1": 580, "symmetry": "B1", "area_percent_of_strongest": "<1", "kinetic_energy_and_motion": "C 28%, H 27%, N 20%; bends C₃H₅O₂N groups"}, {"frequency_cm-1": 581, "symmetry": "A", "area_percent_of_strongest": 4, "kinetic_energy_and_motion": "H 31%, C 28%, N 22%; bends C₃H₅O₂N groups"}, {"frequency_cm-1": 583, "symmetry": "B2", "area_percent_of_strongest": "<1", "kinetic_energy_and_motion": "C 33%, H 26%, N 18%; bends C₃H₅O₂N groups"}, {"frequency_cm-1": 599, "symmetry": "A", "area_percent_of_strongest": 1, "kinetic_energy_and_motion": "O 43%, N 28%, C 18%; bends C₃H₅O₂N groups"}, {"frequency_cm-1": 603, "symmetry": "B2", "area_percent_of_strongest": "<1", "kinetic_energy_and_motion": "O 45%, N 25%, C 18%; bends C₃H₅O₂N groups"}, {"frequency_cm-1": 604, "symmetry": "B1", "area_percent_of_strongest": "<1", "kinetic_energy_and_motion": "O 41%, N 26%, C 20%; bends C₃H₅O₂N groups"}, {"frequency_cm-1": 606, "symmetry": "B3", "area_percent_of_strongest": 2, "kinetic_energy_and_motion": "O 43%, N 27%, C 19%; bends C₃H₅O₂N groups"}, {"frequency_cm-1": 637, "symmetry": "A", "area_percent_of_strongest": "<1", "kinetic_energy_and_motion": "C 37%, H 28%, O 22%; bends C₃H₅O₂N groups"}, {"frequency_cm-1": 641, "symmetry": "B2", "area_percent_of_strongest": "<1", "kinetic_energy_and_motion": "C 36%, H 30%, O 19%; bends C₃H₅O₂N groups"}, {"frequency_cm-1": 641, "symmetry": "B3", "area_percent_of_strongest": "<1", "kinetic_energy_and_motion": "C 38%, H 28%, O 19%; bends C₃H₅O₂N groups"}, {"frequency_cm-1": 643, "symmetry": "B1", "area_percent_of_strongest": "<1", "kinetic_energy_and_motion": "C 36%, H 30%, O 19%; bends C₃H₅O₂N groups"}, {"frequency_cm-1": 688, "symmetry": "B2", "area_percent_of_strongest": 2, "kinetic_energy_and_motion": "C 61%, S 22%; stretches C–S"}, {"frequency_cm-1": 688, "symmetry": "B1", "area_percent_of_strongest": "<1", "kinetic_energy_and_motion": "C 61%, S 21%; stretches C–S"}, {"frequency_cm-1": 694, "symmetry": "A", "area_percent_of_strongest": 36, "kinetic_energy_and_motion": "C 62%, S 21%; stretches C–S"}, {"frequency_cm-1": 696, "symmetry": "B3", "area_percent_of_strongest": 4, "kinetic_energy_and_motion": "C 62%, S 20%; stretches C–S"}, {"frequency_cm-1": 812, "symmetry": "B3", "area_percent_of_strongest": 1, "kinetic_energy_and_motion": "C 52%, O 25%; bends C₃H₅O₂N groups"}, {"frequency_cm-1": 816, "symmetry": "B1", "area_percent_of_strongest": "<1", "kinetic_energy_and_motion": "C 53%, O 26%; bends C₃H₅O₂N groups"}, {"frequency_cm-1": 817, "symmetry": "A", "area_percent_of_strongest": 13, "kinetic_energy_and_motion": "C 55%, O 19%; bends C₃H₅O₂N groups"}, {"frequency_cm-1": 817, "symmetry": "B2", "area_percent_of_strongest": "<1", "kinetic_energy_and_motion": "C 55%, O 23%; bends C₃H₅O₂N groups"}, {"frequency_cm-1": 872, "symmetry": "A", "area_percent_of_strongest": 3, "kinetic_energy_and_motion": "C 36%, O 32%, H 30%; bends C₃H₅O₂N groups"}, {"frequency_cm-1": 873, "symmetry": "B3", "area_percent_of_strongest": 4, "kinetic_energy_and_motion": "C 37%, O 32%, H 29%; bends C₃H₅O₂N groups"}, {"frequency_cm-1": 874, "symmetry": "B1", "area_percent_of_strongest": "<1", "kinetic_energy_and_motion": "C 38%, O 30%, H 29%; bends C₃H₅O₂N groups"}, {"frequency_cm-1": 874, "symmetry": "B2", "area_percent_of_strongest": "<1", "kinetic_energy_and_motion": "C 37%, H 31%, O 29%; bends C₃H₅O₂N groups"}, {"frequency_cm-1": 918, "symmetry": "B1", "area_percent_of_strongest": "<1", "kinetic_energy_and_motion": "C 56%, H 34%; bends C₃H₅O₂N groups"}, {"frequency_cm-1": 922, "symmetry": "B3", "area_percent_of_strongest": 4, "kinetic_energy_and_motion": "C 58%, H 33%; bends C₃H₅O₂N groups"}, {"frequency_cm-1": 922, "symmetry": "B2", "area_percent_of_strongest": "<1", "kinetic_energy_and_motion": "C 58%, H 29%; bends C₃H₅O₂N groups"}, {"frequency_cm-1": 925, "symmetry": "A", "area_percent_of_strongest": 4, "kinetic_energy_and_motion": "C 59%, H 30%; bends C₃H₅O₂N groups"}, {"frequency_cm-1": 979, "symmetry": "A", "area_percent_of_strongest": 5, "kinetic_energy_and_motion": "C 45%, H 39%"}, {"frequency_cm-1": 981, "symmetry": "B3", "area_percent_of_strongest": "<1", "kinetic_energy_and_motion": "C 46%, H 39%"}, {"frequency_cm-1": 990, "symmetry": "B1", "area_percent_of_strongest": "<1", "kinetic_energy_and_motion": "C 49%, H 39%"}, {"frequency_cm-1": 990, "symmetry": "B2", "area_percent_of_strongest": "<1", "kinetic_energy_and_motion": "C 47%, H 39%"}, {"frequency_cm-1": 1084, "symmetry": "B1", "area_percent_of_strongest": 4, "kinetic_energy_and_motion": "H 42%, C 39%, N 18%"}, {"frequency_cm-1": 1085, "symmetry": "B2", "area_percent_of_strongest": 2, "kinetic_energy_and_motion": "C 41%, H 39%, N 19%"}, {"frequency_cm-1": 1085, "symmetry": "B3", "area_percent_of_strongest": 1, "kinetic_energy_and_motion": "H 44%, C 39%, N 16%"}, {"frequency_cm-1": 1086, "symmetry": "A", "area_percent_of_strongest": "<1", "kinetic_energy_and_motion": "C 42%, H 39%, N 18%"}, {"frequency_cm-1": 1095, "symmetry": "A", "area_percent_of_strongest": 12, "kinetic_energy_and_motion": "H 90%; bends C₃H₅O₂N groups"}, {"frequency_cm-1": 1102, "symmetry": "B1", "area_percent_of_strongest": "<1", "kinetic_energy_and_motion": "H 87%; bends C₃H₅O₂N groups"}, {"frequency_cm-1": 1103, "symmetry": "B2", "area_percent_of_strongest": 2, "kinetic_energy_and_motion": "H 90%; bends C₃H₅O₂N groups"}, {"frequency_cm-1": 1106, "symmetry": "B3", "area_percent_of_strongest": "<1", "kinetic_energy_and_motion": "H 88%; bends C₃H₅O₂N groups"}, {"frequency_cm-1": 1177, "symmetry": "B3", "area_percent_of_strongest": 2, "kinetic_energy_and_motion": "H 78%; bends C₃H₅O₂N groups"}, {"frequency_cm-1": 1177, "symmetry": "A", "area_percent_of_strongest": 7, "kinetic_energy_and_motion": "H 79%; bends C₃H₅O₂N groups"}, {"frequency_cm-1": 1193, "symmetry": "B1", "area_percent_of_strongest": 9, "kinetic_energy_and_motion": "H 83%; bends C₃H₅O₂N groups"}, {"frequency_cm-1": 1196, "symmetry": "B1", "area_percent_of_strongest": 1, "kinetic_energy_and_motion": "H 80%; bends C₃H₅O₂N groups"}, {"frequency_cm-1": 1196, "symmetry": "B2", "area_percent_of_strongest": 2, "kinetic_energy_and_motion": "H 77%; bends C₃H₅O₂N groups"}, {"frequency_cm-1": 1200, "symmetry": "B3", "area_percent_of_strongest": 3, "kinetic_energy_and_motion": "H 81%; bends C₃H₅O₂N groups"}, {"frequency_cm-1": 1204, "symmetry": "B2", "area_percent_of_strongest": 2, "kinetic_energy_and_motion": "H 90%; bends C₃H₅O₂N groups"}, {"frequency_cm-1": 1207, "symmetry": "A", "area_percent_of_strongest": 19, "kinetic_energy_and_motion": "H 86%; bends C₃H₅O₂N groups"}, {"frequency_cm-1": 1269, "symmetry": "B1", "area_percent_of_strongest": "<1", "kinetic_energy_and_motion": "H 72%, C 23%; bends C₃H₅O₂N groups"}, {"frequency_cm-1": 1275, "symmetry": "B2", "area_percent_of_strongest": "<1", "kinetic_energy_and_motion": "H 71%, C 25%; bends C₃H₅O₂N groups"}, {"frequency_cm-1": 1276, "symmetry": "A", "area_percent_of_strongest": 4, "kinetic_energy_and_motion": "H 71%, C 24%; bends C₃H₅O₂N groups"}, {"frequency_cm-1": 1279, "symmetry": "B3", "area_percent_of_strongest": "<1", "kinetic_energy_and_motion": "H 71%, C 24%; bends C₃H₅O₂N groups"}, {"frequency_cm-1": 1318, "symmetry": "B1", "area_percent_of_strongest": 4, "kinetic_energy_and_motion": "H 69%, C 26%; bends C₃H₅O₂N groups"}, {"frequency_cm-1": 1319, "symmetry": "B2", "area_percent_of_strongest": "<1", "kinetic_energy_and_motion": "H 69%, C 25%; bends C₃H₅O₂N groups"}, {"frequency_cm-1": 1322, "symmetry": "A", "area_percent_of_strongest": 5, "kinetic_energy_and_motion": "H 58%, C 27%; bends C₃H₅O₂N groups"}, {"frequency_cm-1": 1324, "symmetry": "B3", "area_percent_of_strongest": "<1", "kinetic_energy_and_motion": "H 71%, C 24%; bends C₃H₅O₂N groups"}, {"frequency_cm-1": 1327, "symmetry": "A", "area_percent_of_strongest": 2, "kinetic_energy_and_motion": "H 55%, C 36%; bends C₃H₅O₂N groups"}, {"frequency_cm-1": 1330, "symmetry": "B1", "area_percent_of_strongest": "<1", "kinetic_energy_and_motion": "H 45%, C 37%, O 15%; bends C₃H₅O₂N groups"}, {"frequency_cm-1": 1332, "symmetry": "B2", "area_percent_of_strongest": "<1", "kinetic_energy_and_motion": "H 45%, C 37%, O 15%; bends C₃H₅O₂N groups"}, {"frequency_cm-1": 1336, "symmetry": "B3", "area_percent_of_strongest": 1, "kinetic_energy_and_motion": "H 46%, C 36%; bends C₃H₅O₂N groups"}, {"frequency_cm-1": 1417, "symmetry": "B2", "area_percent_of_strongest": "<1", "kinetic_energy_and_motion": "C 54%, H 28%, O 16%"}, {"frequency_cm-1": 1417, "symmetry": "B1", "area_percent_of_strongest": "<1", "kinetic_energy_and_motion": "C 57%, H 25%, O 17%"}, {"frequency_cm-1": 1419, "symmetry": "A", "area_percent_of_strongest": 4, "kinetic_energy_and_motion": "C 58%, H 24%, O 17%"}, {"frequency_cm-1": 1420, "symmetry": "B3", "area_percent_of_strongest": "<1", "kinetic_energy_and_motion": "C 61%, O 20%, H 18%; stretches C–O"}, {"frequency_cm-1": 1454, "symmetry": "B3", "area_percent_of_strongest": "<1", "kinetic_energy_and_motion": "H 89%; bends C₃H₅O₂N groups"}, {"frequency_cm-1": 1454, "symmetry": "A", "area_percent_of_strongest": 1, "kinetic_energy_and_motion": "H 88%; bends C₃H₅O₂N groups"}, {"frequency_cm-1": 1455, "symmetry": "B1", "area_percent_of_strongest": "<1", "kinetic_energy_and_motion": "H 84%; bends C₃H₅O₂N groups"}, {"frequency_cm-1": 1459, "symmetry": "B2", "area_percent_of_strongest": 7, "kinetic_energy_and_motion": "H 81%, C 15%; bends C₃H₅O₂N groups"}, {"frequency_cm-1": 1555, "symmetry": "B3", "area_percent_of_strongest": "<1", "kinetic_energy_and_motion": "H 67%, C 19%; bends C₃H₅O₂N groups"}, {"frequency_cm-1": 1563, "symmetry": "B1", "area_percent_of_strongest": 2, "kinetic_energy_and_motion": "H 66%, C 20%; bends C₃H₅O₂N groups"}, {"frequency_cm-1": 1574, "symmetry": "B2", "area_percent_of_strongest": "<1", "kinetic_energy_and_motion": "H 89%; bends C₃H₅O₂N groups"}, {"frequency_cm-1": 1574, "symmetry": "A", "area_percent_of_strongest": 3, "kinetic_energy_and_motion": "H 92%; bends C₃H₅O₂N groups"}, {"frequency_cm-1": 1612, "symmetry": "A", "area_percent_of_strongest": 7, "kinetic_energy_and_motion": "C 68%, O 31%; stretches C–O antisymmetrically"}, {"frequency_cm-1": 1635, "symmetry": "B2", "area_percent_of_strongest": "<1", "kinetic_energy_and_motion": "C 66%, O 30%; stretches C–O antisymmetrically"}, {"frequency_cm-1": 1641, "symmetry": "B1", "area_percent_of_strongest": "<1", "kinetic_energy_and_motion": "C 49%, H 27%, O 22%; stretches C–O antisymmetrically"}, {"frequency_cm-1": 1657, "symmetry": "B3", "area_percent_of_strongest": "<1", "kinetic_energy_and_motion": "C 50%, H 26%, O 22%; stretches C–O antisymmetrically"}, {"frequency_cm-1": 3006, "symmetry": "A", "area_percent_of_strongest": 72, "kinetic_energy_and_motion": "H 93%; stretches C–H"}, {"frequency_cm-1": 3006, "symmetry": "B3", "area_percent_of_strongest": 12, "kinetic_energy_and_motion": "H 93%; stretches C–H"}, {"frequency_cm-1": 3006, "symmetry": "B1", "area_percent_of_strongest": "<1", "kinetic_energy_and_motion": "H 93%; stretches C–H"}, {"frequency_cm-1": 3006, "symmetry": "B2", "area_percent_of_strongest": "<1", "kinetic_energy_and_motion": "H 93%; stretches C–H"}, {"frequency_cm-1": 3065, "symmetry": "A", "area_percent_of_strongest": 100, "kinetic_energy_and_motion": "H 95%; stretches C–H symmetrically"}, {"frequency_cm-1": 3065, "symmetry": "B2", "area_percent_of_strongest": 5, "kinetic_energy_and_motion": "H 95%; stretches C–H symmetrically"}, {"frequency_cm-1": 3066, "symmetry": "B1", "area_percent_of_strongest": "<1", "kinetic_energy_and_motion": "H 95%; stretches C–H symmetrically"}, {"frequency_cm-1": 3066, "symmetry": "B3", "area_percent_of_strongest": 1, "kinetic_energy_and_motion": "H 95%; stretches C–H symmetrically"}, {"frequency_cm-1": 3125, "symmetry": "B2", "area_percent_of_strongest": 9, "kinetic_energy_and_motion": "H 90%; stretches C–H antisymmetrically"}, {"frequency_cm-1": 3125, "symmetry": "A", "area_percent_of_strongest": 23, "kinetic_energy_and_motion": "H 90%; stretches C–H antisymmetrically"}, {"frequency_cm-1": 3125, "symmetry": "B3", "area_percent_of_strongest": 3, "kinetic_energy_and_motion": "H 90%; stretches C–H antisymmetrically"}, {"frequency_cm-1": 3125, "symmetry": "B1", "area_percent_of_strongest": 2, "kinetic_energy_and_motion": "H 90%; stretches C–H antisymmetrically"}, {"frequency_cm-1": 3457, "symmetry": "A", "area_percent_of_strongest": 53, "kinetic_energy_and_motion": "H 95%; stretches N–H symmetrically"}, {"frequency_cm-1": 3457, "symmetry": "B2", "area_percent_of_strongest": "<1", "kinetic_energy_and_motion": "H 95%; stretches N–H symmetrically"}, {"frequency_cm-1": 3457, "symmetry": "B1", "area_percent_of_strongest": "<1", "kinetic_energy_and_motion": "H 95%; stretches N–H symmetrically"}, {"frequency_cm-1": 3458, "symmetry": "B3", "area_percent_of_strongest": "<1", "kinetic_energy_and_motion": "H 95%; stretches N–H symmetrically"}, {"frequency_cm-1": 3536, "symmetry": "A", "area_percent_of_strongest": 19, "kinetic_energy_and_motion": "H 92%; stretches N–H antisymmetrically"}, {"frequency_cm-1": 3536, "symmetry": "B2", "area_percent_of_strongest": 2, "kinetic_energy_and_motion": "H 92%; stretches N–H antisymmetrically"}, {"frequency_cm-1": 3537, "symmetry": "B1", "area_percent_of_strongest": "<1", "kinetic_energy_and_motion": "H 92%; stretches N–H antisymmetrically"}, {"frequency_cm-1": 3537, "symmetry": "B3", "area_percent_of_strongest": "<1", "kinetic_energy_and_motion": "H 92%; stretches N–H antisymmetrically"}], "optical_modes_by_where_symmetry_allows_them": {"Raman": "39A", "Raman and infrared": "38B1 + 38B2 + 38B3"}, "mean_electronic_permittivity": 3.19}, "structure": {"cell": {"a": 5.931, "b": 8.739, "c": 9.35}, "sites": [["N", "4a", 0.1788, 0.2069, 0.24], ["H", "4a", 0.0204, 0.2256, 0.2774], ["H", "4a", 0.1342, 0.3672, 0.7242], ["H", "4a", 0.1936, 0.1933, 0.6341], ["H", "4a", 0.162, 0.8231, 0.9396], ["H", "4a", 0.1891, 0.0916, 0.2251], ["Zn", "4a", 0.2295, 0.3221, 0.0505], ["C", "4a", 0.0815, 0.2487, 0.7105], ["C", "4a", 0.1582, 0.7439, 0.8486], ["C", "4a", 0.2277, 0.5861, 0.9028], ["O", "4a", 0.0966, 0.5228, 0.9941], ["O", "4a", 0.094, 0.4706, 0.358], ["S", "4a", 0.1083, 0.1454, 0.88]], "relaxed_in": "r²SCAN+rVV10", "starting_structure": "a measured one from the Crystallography Open Database"}, "ground_state": {"method": "r²SCAN+rVV10", "program": "dft", "energy_above_hull_meV_per_atom": 161, "magnetic_order": "none"}, "notes_on_the_results": {"notes": ["Its lines under 50 cm⁻¹ aren't counted among the strongest, in the shares or in the efficiencies. They lie close to the laser's own line, and their areas go nearly as the inverse square of an unsure frequency. As calculated, and in percent of the strongest line above 50 cm⁻¹, the area is 17 at 45 cm⁻¹.", "The line at 3006 cm⁻¹ is 72% as strong as the strongest, so the calculation's error could make them change places.", "In the vibration at 3065 cm⁻¹, with the largest move of an atom taken as 0.1 Å, the first-order changes of length include +0.01 to +0.11 Å for C–H (1.09 to 1.10 Å long).", "For the three strongest lines above 50 cm⁻¹, the sites with at least 15% of the kinetic energy are: H3 (50%) and H2 (44%) in the A line at 3065 cm⁻¹; H4 (92%) in the A line at 3006 cm⁻¹; H5 (79%) and H1 (16%) in the A line at 3457 cm⁻¹. An element's sites are numbered in the structure's order."]}, "run_times": {"this_property": ["r²SCAN+rVV10 finite-difference Γ-point phonons with their ground state (52 atoms, 24 k-points): 8.6 min on 16 vCPUs (Intel Xeon).", "r²SCAN DFPT permittivity and Born charges with their ground state (52 atoms, 24 k-points, further k-points of its own for the field's response): 34 s on 16 vCPUs (Intel Xeon).", "r²SCAN DFPT Raman tensors and χ⁽²⁾ with their ground state (52 atoms, 12 k-points, 36-point k-mesh for the density and further k-points of its own for the field's response): 2.6 min on 16 vCPUs (Intel Xeon).", "Together these used 3.2 vCPU-hours."]}}